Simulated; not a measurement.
{"formula": "BaAg2SbAs", "space_group": "P4/nmm", "property": "relaxed structure and formation energy", "method": {"name": "r²SCAN+rVV10", "program": "dft"}, "notes": ["A learned potential took the relaxation's first steps, and DFT finished it. No distortion of lower symmetry was looked for, except any that an order of spins or orbitals brings, so the crystal may be unstable against one.", "The values with spin–orbit coupling rest on a further run, with no atom moved. All the others leave it out.", "The hull is built from a list of measured and predicted phases of these elements, in the same method. Most of those were relaxed by a learned potential and then loosely by DFT, which in a few left the potential's cell as it was.", "In our tests the cohesive energies of 22 transition metals missed by 0.4 eV per atom on average, and a compound carries its elements' errors in proportion.", "The states at the Fermi level are averaged over about 0.1 eV.", "A label such as Ag1 counts that element's sites, in the structure's order.", "The formation energy is relative to bcc Ba, fcc Ag, rhombohedral Sb and grey As.", "Our list of phases has no other structure of this formula, so none was compared."], "values": {"formation_energy_eV_per_atom": -0.571, "energy_above_hull_meV_per_atom": 21, "cohesive_energy_eV_per_atom": 3.46, "band_gap_eV": 0.0, "states_at_fermi_level_per_eV_per_atom": 0.41, "unenhanced_sommerfeld_coefficient_mJ_per_K2_per_mol_of_atoms": 0.96, "density_g_per_cm3": 7.32, "volume_Å3_per_atom": 24.96, "magnetic_order": "none", "formation_energy_with_spin_orbit_eV_per_atom": -0.573, "band_gap_with_spin_orbit_eV": 0.0, "states_at_fermi_level_with_spin_orbit_per_eV_per_atom": 0.4, "dimensions_of_bonding": 3, "is_polar": false, "nearest_neighbours_Å": {"Ag–As": 2.67, "Ag–Sb": 2.77, "Ba–As": 3.52}, "neighbours": {"Ba": "4 As at 3.52 Å, 4 Sb at 3.64 Å and 9 Ag (4 at 3.65, 4 at 3.75 and 1 at 3.79 Å)", "Ag1": "4 Sb at 2.83 Å and 4 Ag at 3.37 Å", "Ag2": "4 As at 2.67 Å and 1 Sb at 2.77 Å [AgAs₄, all to one side, with angles of 78 and 127°]", "Sb": "5 Ag (1 at 2.77 and 4 at 2.83 Å) and 4 Ba at 3.64 Å", "As": "4 Ag at 2.67 Å and 4 Ba at 3.52 Å [distorted AsAg₄Ba₄ triangular dodecahedron]"}, "lowest_mixture_of_other_formulas": [{"formula": "BaAg2Sb2", "space_group": "C2/m", "share_of_atoms": 0.5, "formation_energy_eV_per_atom": -0.583, "structure_is_from": "our own calculations"}, {"formula": "BaAs3", "space_group": "C2/m", "share_of_atoms": 0.2, "formation_energy_eV_per_atom": -0.795, "structure_is_from": "the Materials Project"}, {"formula": "BaAgAs", "space_group": "P6_3/mmc", "share_of_atoms": 0.15, "formation_energy_eV_per_atom": -0.948, "structure_is_from": "the Materials Project"}, {"formula": "Ag", "share_of_atoms": 0.15}], "energy_above_that_mixture_meV_per_atom": 21}, "structure": {"origin_choice": 2, "cell": {"a": 4.767, "c": 10.98}, "sites": [["Ba", "2c", 0.25, 0.25, 0.264], ["Ag", "2a", 0.75, 0.25, 0], ["Ag", "2c", 0.25, 0.25, 0.609], ["Sb", "2c", 0.25, 0.25, 0.8609], ["As", "2b", 0.75, 0.25, 0.5]], "relaxed_in": "r²SCAN+rVV10", "before_relaxation": {"source": "a calculated one from the Open Quantum Materials Database", "space_group": "P4/nmm", "origin_choice": 2, "cell": {"a": 4.803, "c": 11.05}, "sites": [["Ba", "2c", 0.25, 0.25, 0.2621], ["Ag", "2a", 0.75, 0.25, 0], ["Ag", "2c", 0.25, 0.25, 0.6104], ["Sb", "2c", 0.25, 0.25, 0.8609], ["As", "2b", 0.75, 0.25, 0.5]]}}, "notes_on_the_results": {"notes": ["Through its 4 As, Ba shares a face with 1 Ag, edges with 4 Ba and 4 Ag, and corners with 4 Ba (Ba–As–Ba 85°) and 4 Ag. Through its 4 As, Ag2 shares a face with 1 Ba, edges with 4 Ba and 4 Ag, and corners with 4 Ba and 4 Ag (Ag–As–Ag 127°). That count leaves out Sb.", "No lower state came from starting with parallel or opposed spins."], "on_the_method": {"known_error": "On compounds with a large volume per atom in our tests, it missed measured formation enthalpies by 0.06 eV per atom and volumes by 1.7% on average. Its competing phases and elements may have used any of our builds. Put on one zero, their energies agreed within 0.13 meV per atom in nine of ten, but about one magnetic run in fifty ended in another state."}}, "run_times": {"relaxation_and_ground_state": ["The learned potential PET-MAD, first guess at the structure, which DFT may not use (10 atoms): 18 s on 4 vCPUs (AMD EPYC).", "r²SCAN+rVV10 single point, 7 runs (10 atoms): from 11 s (128 k-points, light settings) to 28 s (384 k-points) on 4 vCPUs (AMD EPYC), summing to 2.1 min.", "r²SCAN+rVV10 single point, 4 runs (20 atoms, 64 k-points, spin-polarised, light settings): 13 to 20 s each on 16 vCPUs (AMD EPYC), summing to 66 s.", "r²SCAN+rVV10 relaxation (10 atoms, 144 k-points, 5 steps): 10 s on 16 vCPUs (AMD EPYC).", "r²SCAN+rVV10 single point with band energies (10 atoms, 192 k-points, bands at 101 k-points): 12 s on 16 vCPUs (Intel Xeon).", "r²SCAN+rVV10 single point with density of states (10 atoms, 72 k-points, 576-point k-mesh for the density of states): 14 s on 16 vCPUs (AMD EPYC).", "r²SCAN+rVV10+SOC single point with density of states (10 atoms, 72 k-points, 576-point k-mesh for the density of states): 28 s on 16 vCPUs (AMD EPYC).", "Together these used 44 vCPU-minutes."]}}